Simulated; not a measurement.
{"material": "amorphous Be₀.₉Si₀.₁O₁.₁ on Si", "family": "amorphous insulators on silicon, germanium and other cubic channels", "design": {"channel": "Si", "host": "Be", "guest": "Si", "share": 0.1, "nitrogen": 0}, "what": "one periodic stack of amorphous Be₀.₉Si₀.₁O₁.₁ and Si(001), with two interfaces", "formula": "Be68O100Si96", "method": "A stack is periodic, with two abrupt interfaces on Si(001), and has no native oxide, interlayer, hydrogen or fixed charge. The insulator has just enough extra anions to take the electrons of the faces' cut bonds. The insulator was melted and quenched between the faces by the learned potential PET-MAD, with every mass set to 25 u, under restraints that keep the channel whole, its back bonds free of anions, the anions apart and the film unpolarised. Then r²SCAN relaxed it for up to about eight steps at one k-point, with the channel's inner planes held, and lined up the two sides by the potentials at their atoms. The insulator's edges are medians over 6 cells of the glass alone, which PET-MAD quenched and r²SCAN relaxed. They are from PBE0 with 1/ε∞ of exact exchange, in one snapshot of PET-MAD's zero-point and 300 K vibrations. The channel's edges are HSE06's at r²SCAN's lattice, with the valence edge raised as spin–orbit coupling raises r²SCAN's. The code is our DFT code, but for the channel's lattice and spin–orbit shift and the glass's ε∞, which are VASP's.", "check_against_measurements": {"summary": "This method failed its check, against internal photoemission from one group on 12 channels and photoemission from seven groups on silicon. Between channels, a change in the insulator's conduction edge over the channel's valence edge was 0.68 eV off (root mean square), where 0.5 was allowed and predicting no change gives 0.70. A change of insulator was 0.69 eV off for electrons, against 0.64, and 0.87 for holes, against 0.92. Without silica, both were about twice as far off as predicting no change. Against internal photoemission, the conduction edges of insulators other than silica lay 0.5 eV too low on silicon, on average, and 0.5 eV too high on germanium. Barriers for holes were 0.7 eV too high on average, and Al₂O₃'s and HfO₂'s on silicon 0.9 to 2.3 eV too high. Nine of the alloy channels weren't compared, SiGe among them. The channel's gap, which the barrier for electrons subtracts, is unchecked, as are the density, the permittivity and the bonds.", "properties": {}}, "caveats": ["The potential feels no long-range field, and it sets where the ions near the interface end up, and so the interface's dipole. Melting eight pairs again in r²SCAN moved their mean barriers by up to 0.7 eV, and the standard errors leave that out.", "A stack has a gap if r²SCAN gives it over 0.3 eV at its one k-point. The others are averaged in, and the mean is unsound if they are the majority.", "By our own rule, a cell is partly crystallised if its cations' strongest Bragg peak is over half a perfect crystal's. Glassy ones have 0.15 to 0.4 of it, and some lie between.", "The hybrid's gaps of these glasses can miss those of real films by about 2 eV either way. Silica's is 9.9 eV against a measured 8.9 (Afanas'ev and Stesmans, 2000)."], "this_stack": {"electron_barrier_ev": 1.432, "hole_barrier_ev": 5.934, "r2scan_gap_at_one_k_point_ev": 1.187}, "mean_of_all_stacks": {"electron_barrier_ev": 2.328, "hole_barrier_ev": 5.038, "percent_with_a_gap": 100.0}, "partly_crystallised": false, "strongest_bragg_peak_of_the_cations": 0.18, "mean_atom_of_the_channel_faces": {"bonds_to_insulator_anions": 2.0, "bonds_to_insulator_cations": 0.0, "bonds_along_the_face": 0.0, "share_with_under_four_bonds": 0.0}, "largest_force_left_ev_angstrom": 0.084, "quench_ps": 14.1, "structure_from_learned_potential": {"lattice_angstrom": [[10.88, 0.0, 0.0], [0.0, 10.88, 0.0], [0.0, 0.0, 30.893]], "sites_fractional": [["Si", 0.0168, 0.0203, 0.4434], ["Si", 0.2363, 0.2205, 0.4426], ["Si", 0.0217, 0.493, 0.4402], ["Si", 0.2137, 0.7125, 0.4458], ["Si", 0.5189, 0.0157, 0.4427], ["Si", 0.7189, 0.2265, 0.4368], ["Si", 0.5119, 0.519, 0.4397], ["Si", 0.7322, 0.7154, 0.4457], ["Si", 0.1349, 0.3642, 0.3957], ["Si", 0.3754, 0.1158, 0.3969], ["Si", 0.1171, 0.8662, 0.4009], ["Si", 0.3676, 0.6269, 0.3983], ["Si", 0.6139, 0.372, 0.3953], ["Si", 0.8745, 0.1231, 0.3971], ["Si", 0.6294, 0.8686, 0.4012], ["Si", 0.8748, 0.6119, 0.3997], ["Si", 0.9986, 0.2489, 0.3525], ["Si", 0.2454, 0.9911, 0.3543], ["Si", 0.9943, 0.7454, 0.3544], ["Si", 0.2517, 0.4986, 0.3525], ["Si", 0.4928, 0.2456, 0.3518], ["Si", 0.7494, 0.9953, 0.3539], ["Si", 0.4981, 0.7516, 0.3545], ["Si", 0.7475, 0.4954, 0.3531], ["Si", 0.125, 0.125, 0.3081], ["Si", 0.375, 0.375, 0.3081], ["Si", 0.125, 0.625, 0.3081], ["Si", 0.375, 0.875, 0.3081], ["Si", 0.625, 0.125, 0.3081], ["Si", 0.875, 0.375, 0.3081], ["Si", 0.625, 0.625, 0.3081], ["Si", 0.875, 0.875, 0.3081], ["Si", 0.0, 0.0, 0.2641], ["Si", 0.25, 0.25, 0.2641], ["Si", 0.0, 0.5, 0.2641], ["Si", 0.25, 0.75, 0.2641], ["Si", 0.5, 0.0, 0.2641], ["Si", 0.75, 0.25, 0.2641], ["Si", 0.5, 0.5, 0.2641], ["Si", 0.75, 0.75, 0.2641], ["Si", 0.125, 0.375, 0.2201], ["Si", 0.375, 0.125, 0.2201], ["Si", 0.125, 0.875, 0.2201], ["Si", 0.375, 0.625, 0.2201], ["Si", 0.625, 0.375, 0.2201], ["Si", 0.875, 0.125, 0.2201], ["Si", 0.625, 0.875, 0.2201], ["Si", 0.875, 0.625, 0.2201], ["Si", 0.0, 0.25, 0.1761], ["Si", 0.25, 0.0, 0.1761], ["Si", 0.0, 0.75, 0.1761], ["Si", 0.25, 0.5, 0.1761], ["Si", 0.5, 0.25, 0.1761], ["Si", 0.75, 0.0, 0.1761], ["Si", 0.5, 0.75, 0.1761], ["Si", 0.75, 0.5, 0.1761], ["Si", 0.125, 0.125, 0.1321], ["Si", 0.375, 0.375, 0.1321], ["Si", 0.125, 0.625, 0.1321], ["Si", 0.375, 0.875, 0.1321], ["Si", 0.625, 0.125, 0.1321], ["Si", 0.875, 0.375, 0.1321], ["Si", 0.625, 0.625, 0.1321], ["Si", 0.875, 0.875, 0.1321], ["Si", 0.0086, 0.9975, 0.0872], ["Si", 0.2497, 0.2497, 0.0881], ["Si", 0.01, 0.4938, 0.09], ["Si", 0.2564, 0.7489, 0.0861], ["Si", 0.5145, 0.9926, 0.088], ["Si", 0.7534, 0.2472, 0.0897], ["Si", 0.507, 0.4993, 0.0865], ["Si", 0.7555, 0.7467, 0.0868], ["Si", 0.1426, 0.3889, 0.0426], ["Si", 0.384, 0.1218, 0.0495], ["Si", 0.1339, 0.8756, 0.0406], ["Si", 0.3955, 0.6356, 0.0411], ["Si", 0.635, 0.3676, 0.0439], ["Si", 0.8973, 0.1428, 0.048], ["Si", 0.654, 0.8845, 0.0399], ["Si", 0.8891, 0.6171, 0.0475], ["Si", 0.0009, 0.2832, 0.0005], ["Si", 0.2925, 0.9833, 0.0021], ["Si", 0.0275, 0.7207, 0.0023], ["Si", 0.2869, 0.497, 0.9971], ["Si", 0.4767, 0.2672, 0.0048], ["Si", 0.7886, 0.0294, 0.9993], ["Si", 0.5072, 0.7824, 0.9966], ["Si", 0.7858, 0.4735, 0.0044], ["O", 0.4014, 0.4022, 0.6439], ["O", 0.0374, 0.4214, 0.7465], ["O", 0.0695, 0.2318, 0.9566], ["O", 0.4677, 0.6751, 0.7559], ["Be", 0.9321, 0.057, 0.53], ["O", 0.561, 0.0517, 0.7433], ["O", 0.482, 0.0307, 0.9028], ["O", 0.9931, 0.4022, 0.662], ["Be", 0.093, 0.0676, 0.6493], ["O", 0.734, 0.887, 0.6239], ["O", 0.9374, 0.7578, 0.7561], ["O", 0.5207, 0.7726, 0.6014], ["Be", 0.6599, 0.796, 0.9099], ["Si", 0.8902, 0.1967, 0.8352], ["O", 0.2746, 0.8169, 0.7787], ["Be", 0.6477, 0.2719, 0.8103], ["O", 0.7646, 0.2953, 0.4809], ["Be", 0.8314, 0.8704, 0.5883], ["O", 0.0609, 0.7671, 0.8262], ["Be", 0.7218, 0.1835, 0.6762], ["O", 0.4918, 0.2084, 0.9551], ["O", 0.296, 0.531, 0.9439], ["O", 0.8169, 0.4987, 0.6178], ["Be", 0.3394, 0.2313, 0.5318], ["Be", 0.2833, 0.421, 0.6672], ["O", 0.8106, 0.6762, 0.8221], ["O", 0.1413, 0.0013, 0.6063], ["Be", 0.0801, 0.0875, 0.7162], ["O", 0.1851, 0.7093, 0.8988], ["Be", 0.6221, 0.5937, 0.9376], ["O", 0.7918, 0.2555, 0.6397], ["Be", 0.1601, 0.1342, 0.9371], ["Be", 0.0675, 0.0637, 0.7889], ["Be", 0.1094, 0.5061, 0.7807], ["O", 0.9068, 0.2399, 0.8861], ["Be", 0.4124, 0.1005, 0.9364], ["O", 0.1925, 0.387, 0.8026], ["Be", 0.3094, 0.7328, 0.8777], ["Be", 0.7186, 0.3767, 0.6412], ["O", 0.9177, 0.6267, 0.6845], ["O", 0.429, 0.4559, 0.7925], ["O", 0.4053, 0.6338, 0.871], ["O", 0.4515, 0.996, 0.8162], ["Be", 0.4016, 0.844, 0.5999], ["Be", 0.1911, 0.6273, 0.9379], ["O", 0.7363, 0.4488, 0.689], ["Be", 0.6258, 0.7951, 0.6392], ["O", 0.388, 0.2173, 0.7406], ["O", 0.7766, 0.8695, 0.9142], ["O", 0.258, 0.761, 0.4922], ["O", 0.9384, 0.1984, 0.5309], ["Be", 0.7165, 0.4632, 0.5734], ["Be", 0.148, 0.8454, 0.8035], ["O", 0.3306, 0.1017, 0.5517], ["O", 0.6899, 0.3028, 0.9175], ["Be", 0.2213, 0.7979, 0.5362], ["O", 0.7557, 0.0336, 0.6925], ["Be", 0.2628, 0.0117, 0.5802], ["O", 0.7091, 0.6597, 0.7355], ["O", 0.5862, 0.8371, 0.864], ["O", 0.129, 0.1182, 0.4523], ["O", 0.9089, 0.9954, 0.9686], ["O", 0.1342, 0.6295, 0.9835], ["O", 0.3455, 0.8894, 0.6425], ["Si", 0.5298, 0.1996, 0.7308], ["O", 0.8636, 0.7241, 0.5792], ["Be", 0.762, 0.6341, 0.6103], ["O", 0.7813, 0.7422, 0.4944], ["O", 0.7173, 0.5442, 0.9672], ["O", 0.9606, 0.9824, 0.4894], ["O", 0.5375, 0.4961, 0.9076], ["Be", 0.9231, 0.431, 0.7848], ["O", 0.17, 0.9829, 0.8146], ["O", 0.0006, 0.5421, 0.811], ["Be", 0.0482, 0.2631, 0.9005], ["O", 0.2915, 0.2652, 0.4879], ["Si", 0.3211, 0.701, 0.7507], ["O", 0.6775, 0.6634, 0.6498], ["O", 0.3812, 0.3776, 0.9968], ["O", 0.0884, 0.3988, 0.8819], ["Be", 0.256, 0.2326, 0.7304], ["O", 0.0988, 0.7887, 0.5624], ["Be", 0.084, 0.3889, 0.702], ["Be", 0.3832, 0.9881, 0.526], ["O", 0.1153, 0.6011, 0.4576], ["Be", 0.0711, 0.0252, 0.8652], ["Be", 0.4176, 0.8281, 0.6789], ["O", 0.6163, 0.3937, 0.6021], ["O", 0.9792, 0.4078, 0.4818], ["O", 0.4539, 0.476, 0.4846], ["O", 0.3957, 0.8826, 0.9857], ["Be", 0.6932, 0.586, 0.6909], ["Be", 0.4398, 0.3815, 0.8354], ["Be", 0.9441, 0.8826, 0.7332], ["Be", 0.0104, 0.6855, 0.575], ["O", 0.6923, 0.1054, 0.9721], ["O", 0.0196, 0.9056, 0.8951], ["O", 0.2148, 0.3345, 0.6981], ["Be", 0.207, 0.3875, 0.8556], ["O", 0.323, 0.8855, 0.5597], ["Be", 0.4977, 0.5744, 0.7898], ["O", 0.1223, 0.7723, 0.6572], ["Be", 0.8076, 0.9309, 0.663], ["Be", 0.0842, 0.3017, 0.7782], ["O", 0.1979, 0.5372, 0.6574], ["O", 0.5823, 0.2019, 0.6822], ["Be", 0.6404, 0.7662, 0.8219], ["O", 0.8384, 0.4647, 0.8731], ["Be", 0.5926, 0.371, 0.8919], ["O", 0.4071, 0.3379, 0.5574], ["Be", 0.5456, 0.602, 0.8689], ["Be", 0.2978, 0.4601, 0.7817], ["Be", 0.9974, 0.4991, 0.8643], ["O", 0.1349, 0.1767, 0.7554], ["Si", 0.4718, 0.9342, 0.8652], ["O", 0.4591, 0.9711, 0.4875], ["O", 0.3221, 0.7274, 0.6984], ["Be", 0.813, 0.3411, 0.899], ["O", 0.7872, 0.4573, 0.7734], ["Si", 0.886, 0.3201, 0.5095], ["Be", 0.0789, 0.4996, 0.6341], ["O", 0.0343, 0.5482, 0.5897], ["O", 0.6917, 0.6536, 0.8938], ["O", 0.5649, 0.3295, 0.8453], ["Be", 0.0512, 0.9161, 0.5789], ["Si", 0.8219, 0.6147, 0.8719], ["O", 0.9217, 0.9664, 0.5722], ["Be", 0.8545, 0.6848, 0.7255], ["O", 0.5592, 0.8489, 0.6925], ["Be", 0.421, 0.4621, 0.5294], ["Si", 0.4671, 0.4117, 0.599], ["O", 0.1678, 0.0091, 0.6868], ["O", 0.9137, 0.8626, 0.6837], ["O", 0.9602, 0.2985, 0.8047], ["Be", 0.2023, 0.9012, 0.6562], ["Be", 0.9579, 0.6941, 0.8034], ["Be", 0.7439, 0.3579, 0.7368], ["O", 0.5649, 0.7352, 0.9499], ["Be", 0.8749, 0.496, 0.6683], ["O", 0.6186, 0.2898, 0.7598], ["O", 0.8897, 0.3763, 0.9835], ["Be", 0.0607, 0.7582, 0.8776], ["O", 0.6226, 0.1214, 0.454], ["Be", 0.7318, 0.5833, 0.7879], ["Be", 0.6214, 0.9842, 0.705], ["O", 0.9736, 0.0183, 0.7457], ["O", 0.4483, 0.5457, 0.5721], ["Si", 0.9119, 0.8871, 0.932], ["O", 0.2369, 0.5804, 0.7622], ["O", 0.9964, 0.1447, 0.6744], ["O", 0.8292, 0.2424, 0.7176], ["O", 0.6782, 0.6071, 0.5639], ["Be", 0.6364, 0.1964, 0.9431], ["Be", 0.7732, 0.6907, 0.5379], ["O", 0.9608, 0.6436, 0.8871], ["O", 0.6032, 0.6142, 0.8184], ["O", 0.1299, 0.1393, 0.8894], ["O", 0.75, 0.1841, 0.8222], ["O", 0.6215, 0.6156, 0.4522], ["Be", 0.5443, 0.6496, 0.5783], ["Be", 0.215, 0.6725, 0.6683], ["Be", 0.9095, 0.2621, 0.6689], ["Be", 0.311, 0.9373, 0.8157], ["Be", 0.9897, 0.7475, 0.6724], ["Be", 0.8729, 0.1055, 0.7183], ["O", 0.9518, 0.7685, 0.9609], ["O", 0.9749, 0.0754, 0.8287], ["O", 0.8373, 0.4172, 0.5475], ["O", 0.6224, 0.8462, 0.7803], ["Be", 0.9172, 0.4725, 0.5835], ["O", 0.2766, 0.0693, 0.9566], ["Be", 0.384, 0.5081, 0.9014], ["O", 0.3398, 0.3965, 0.8702], ["Be", 0.5513, 0.968, 0.7825], ["Be", 0.5958, 0.7605, 0.7405], ["O", 0.3375, 0.8666, 0.8622]]}, "structure_after_r2scan": {"lattice_angstrom": [[10.88, 0.0, 0.0], [0.0, 10.88, 0.0], [0.0, 0.0, 30.893]], "sites_fractional": [["Si", 0.0165, 0.0257, 0.4436], ["Si", 0.2323, 0.2269, 0.4387], ["Si", 0.0164, 0.4975, 0.4383], ["Si", 0.2091, 0.7156, 0.4434], ["Si", 0.5162, 0.0177, 0.4411], ["Si", 0.7115, 0.2289, 0.4335], ["Si", 0.5105, 0.5203, 0.438], ["Si", 0.7281, 0.7185, 0.4425], ["Si", 0.1286, 0.3681, 0.3942], ["Si", 0.3733, 0.1181, 0.3961], ["Si", 0.1135, 0.87, 0.4006], ["Si", 0.3651, 0.6287, 0.398], ["Si", 0.6092, 0.3742, 0.393], ["Si", 0.8722, 0.1252, 0.3977], ["Si", 0.6262, 0.871, 0.4001], ["Si", 0.8716, 0.6149, 0.3984], ["Si", 0.9965, 0.2479, 0.3518], ["Si", 0.2447, 0.9918, 0.3537], ["Si", 0.9942, 0.7463, 0.3536], ["Si", 0.2508, 0.4993, 0.3519], ["Si", 0.4912, 0.2447, 0.3504], ["Si", 0.7493, 0.9962, 0.3535], ["Si", 0.4973, 0.7512, 0.3538], ["Si", 0.7468, 0.4957, 0.3521], ["Si", 0.125, 0.125, 0.3081], ["Si", 0.375, 0.375, 0.3081], ["Si", 0.125, 0.625, 0.3081], ["Si", 0.375, 0.875, 0.3081], ["Si", 0.625, 0.125, 0.3081], ["Si", 0.875, 0.375, 0.3081], ["Si", 0.625, 0.625, 0.3081], ["Si", 0.875, 0.875, 0.3081], ["Si", 0.0, 0.0, 0.2641], ["Si", 0.25, 0.25, 0.2641], ["Si", 0.0, 0.5, 0.2641], ["Si", 0.25, 0.75, 0.2641], ["Si", 0.5, 0.0, 0.2641], ["Si", 0.75, 0.25, 0.2641], ["Si", 0.5, 0.5, 0.2641], ["Si", 0.75, 0.75, 0.2641], ["Si", 0.125, 0.375, 0.2201], ["Si", 0.375, 0.125, 0.2201], ["Si", 0.125, 0.875, 0.2201], ["Si", 0.375, 0.625, 0.2201], ["Si", 0.625, 0.375, 0.2201], ["Si", 0.875, 0.125, 0.2201], ["Si", 0.625, 0.875, 0.2201], ["Si", 0.875, 0.625, 0.2201], ["Si", 0.0, 0.25, 0.1761], ["Si", 0.25, 0.0, 0.1761], ["Si", 0.0, 0.75, 0.1761], ["Si", 0.25, 0.5, 0.1761], ["Si", 0.5, 0.25, 0.1761], ["Si", 0.75, 0.0, 0.1761], ["Si", 0.5, 0.75, 0.1761], ["Si", 0.75, 0.5, 0.1761], ["Si", 0.125, 0.125, 0.1321], ["Si", 0.375, 0.375, 0.1321], ["Si", 0.125, 0.625, 0.1321], ["Si", 0.375, 0.875, 0.1321], ["Si", 0.625, 0.125, 0.1321], ["Si", 0.875, 0.375, 0.1321], ["Si", 0.625, 0.625, 0.1321], ["Si", 0.875, 0.875, 0.1321], ["Si", 0.004, 0.001, 0.0872], ["Si", 0.2452, 0.2529, 0.088], ["Si", 0.0043, 0.4979, 0.0892], ["Si", 0.2513, 0.7515, 0.0858], ["Si", 0.5106, 0.9953, 0.0876], ["Si", 0.7493, 0.2508, 0.0893], ["Si", 0.5025, 0.5014, 0.086], ["Si", 0.75, 0.7501, 0.0869], ["Si", 0.134, 0.3896, 0.0413], ["Si", 0.3759, 0.1217, 0.0492], ["Si", 0.1232, 0.8759, 0.0399], ["Si", 0.3862, 0.6362, 0.0403], ["Si", 0.6262, 0.3674, 0.0427], ["Si", 0.89, 0.1437, 0.047], ["Si", 0.6452, 0.8846, 0.0386], ["Si", 0.8762, 0.6176, 0.0467], ["Si", 0.9884, 0.2872, 0.9995], ["Si", 0.2815, 0.9837, 0.0023], ["Si", 0.0113, 0.7229, 0.0017], ["Si", 0.2786, 0.4969, 0.9965], ["Si", 0.465, 0.2671, 0.0041], ["Si", 0.7757, 0.0318, 0.9994], ["Si", 0.4945, 0.7835, 0.996], ["Si", 0.773, 0.4758, 0.002], ["O", 0.3825, 0.4124, 0.6418], ["O", 0.0137, 0.4171, 0.7418], ["O", 0.0524, 0.236, 0.9541], ["O", 0.4491, 0.6593, 0.7489], ["Be", 0.9126, 0.0711, 0.5281], ["O", 0.5277, 0.0538, 0.7397], ["O", 0.4483, 0.0334, 0.8989], ["O", 0.9662, 0.4065, 0.6573], ["Be", 0.0706, 0.0754, 0.6403], ["O", 0.706, 0.8933, 0.6212], ["O", 0.9166, 0.7624, 0.7529], ["O", 0.492, 0.7801, 0.5987], ["Be", 0.6348, 0.794, 0.9082], ["Si", 0.8701, 0.1952, 0.8318], ["O", 0.2575, 0.7964, 0.7746], ["Be", 0.6252, 0.2699, 0.8078], ["O", 0.7514, 0.3096, 0.476], ["Be", 0.8046, 0.8788, 0.5856], ["O", 0.042, 0.7652, 0.8234], ["Be", 0.6936, 0.1929, 0.6731], ["O", 0.477, 0.2061, 0.9539], ["O", 0.278, 0.5308, 0.9426], ["O", 0.7922, 0.5061, 0.6146], ["Be", 0.3249, 0.2396, 0.5269], ["Be", 0.2588, 0.4228, 0.6625], ["O", 0.7941, 0.6693, 0.8185], ["O", 0.1134, 0.0216, 0.5956], ["Be", 0.0427, 0.0939, 0.7079], ["O", 0.1624, 0.7059, 0.8968], ["Be", 0.6039, 0.5916, 0.9363], ["O", 0.7625, 0.2606, 0.6356], ["Be", 0.1408, 0.1329, 0.9371], ["Be", 0.0471, 0.0615, 0.7836], ["Be", 0.09, 0.4993, 0.7759], ["O", 0.8857, 0.237, 0.8827], ["Be", 0.3928, 0.1016, 0.9361], ["O", 0.1708, 0.379, 0.7984], ["Be", 0.2843, 0.7299, 0.8743], ["Be", 0.695, 0.3856, 0.6354], ["O", 0.8932, 0.6296, 0.6819], ["O", 0.407, 0.4516, 0.7908], ["O", 0.3838, 0.6333, 0.8693], ["O", 0.4216, 0.9965, 0.8127], ["Be", 0.3726, 0.853, 0.5968], ["Be", 0.1728, 0.6273, 0.9371], ["O", 0.7096, 0.4535, 0.6851], ["Be", 0.5988, 0.8, 0.6352], ["O", 0.3596, 0.2257, 0.7375], ["O", 0.7526, 0.8654, 0.9122], ["O", 0.2491, 0.7634, 0.4909], ["O", 0.9143, 0.212, 0.5296], ["Be", 0.6859, 0.4733, 0.5656], ["Be", 0.1269, 0.8354, 0.796], ["O", 0.3165, 0.1095, 0.5453], ["O", 0.6711, 0.3008, 0.915], ["Be", 0.2002, 0.8049, 0.5327], ["O", 0.7226, 0.0332, 0.6915], ["Be", 0.2361, 0.0255, 0.5716], ["O", 0.6876, 0.6646, 0.7317], ["O", 0.5542, 0.8386, 0.8617], ["O", 0.1293, 0.123, 0.4515], ["O", 0.8891, 0.9954, 0.9655], ["O", 0.1168, 0.6324, 0.9821], ["O", 0.3153, 0.8891, 0.6405], ["Si", 0.5014, 0.2038, 0.7279], ["O", 0.8391, 0.7322, 0.5778], ["Be", 0.7367, 0.6409, 0.6069], ["O", 0.7748, 0.7503, 0.4917], ["O", 0.7062, 0.5406, 0.9625], ["O", 0.9685, 0.9934, 0.492], ["O", 0.5167, 0.4936, 0.9054], ["Be", 0.9003, 0.4311, 0.7813], ["O", 0.1524, 0.9745, 0.7976], ["O", 0.9833, 0.5391, 0.8066], ["Be", 0.027, 0.2605, 0.8996], ["O", 0.284, 0.2812, 0.4836], ["Si", 0.3021, 0.6852, 0.7446], ["O", 0.6509, 0.6686, 0.6462], ["O", 0.3735, 0.3791, 0.9931], ["O", 0.0656, 0.3938, 0.8776], ["Be", 0.2275, 0.231, 0.7244], ["O", 0.0745, 0.798, 0.558], ["Be", 0.058, 0.3865, 0.6966], ["Be", 0.3708, 0.993, 0.522], ["O", 0.1113, 0.6038, 0.4558], ["Be", 0.0295, 0.0264, 0.8691], ["Be", 0.3917, 0.823, 0.6744], ["O", 0.5923, 0.4037, 0.597], ["O", 0.9704, 0.4178, 0.4814], ["O", 0.4566, 0.4772, 0.4839], ["O", 0.3859, 0.8863, 0.9834], ["Be", 0.6682, 0.5914, 0.6871], ["Be", 0.4174, 0.3783, 0.8339], ["Be", 0.9167, 0.8873, 0.7291], ["Be", 0.9859, 0.6954, 0.571], ["O", 0.6793, 0.108, 0.9719], ["O", 0.9908, 0.9017, 0.8926], ["O", 0.1887, 0.3323, 0.6915], ["Be", 0.1848, 0.3829, 0.852], ["O", 0.2991, 0.8964, 0.5563], ["Be", 0.478, 0.5677, 0.786], ["O", 0.097, 0.7712, 0.655], ["Be", 0.7796, 0.9357, 0.6604], ["Be", 0.059, 0.2985, 0.7732], ["O", 0.1726, 0.5359, 0.6514], ["O", 0.554, 0.208, 0.6794], ["Be", 0.5949, 0.769, 0.819], ["O", 0.8169, 0.4618, 0.8693], ["Be", 0.5706, 0.3671, 0.8906], ["O", 0.3807, 0.346, 0.5555], ["Be", 0.5235, 0.6007, 0.8675], ["Be", 0.2785, 0.4458, 0.7762], ["Be", 0.9761, 0.4963, 0.861], ["O", 0.1056, 0.177, 0.7486], ["Si", 0.4384, 0.9354, 0.8623], ["O", 0.456, 0.9721, 0.4863], ["O", 0.3004, 0.7179, 0.6928], ["Be", 0.7932, 0.3398, 0.8967], ["O", 0.7642, 0.4589, 0.7697], ["Si", 0.8687, 0.3334, 0.5058], ["Be", 0.0524, 0.502, 0.6289], ["O", 0.0077, 0.5572, 0.5858], ["O", 0.6677, 0.6526, 0.8896], ["O", 0.5433, 0.3261, 0.8434], ["Be", 0.0248, 0.9296, 0.5699], ["Si", 0.7993, 0.6121, 0.8689], ["O", 0.8914, 0.976, 0.5692], ["Be", 0.8314, 0.6881, 0.7229], ["O", 0.5299, 0.8497, 0.6892], ["Be", 0.3997, 0.4664, 0.5254], ["Si", 0.4427, 0.4215, 0.5958], ["O", 0.1329, 0.01, 0.6803], ["O", 0.8863, 0.8651, 0.68], ["O", 0.9365, 0.2967, 0.8005], ["Be", 0.1765, 0.8962, 0.6563], ["Be", 0.938, 0.6928, 0.8005], ["Be", 0.7181, 0.3616, 0.733], ["O", 0.5472, 0.7322, 0.9484], ["Be", 0.8496, 0.5007, 0.6645], ["O", 0.5931, 0.2903, 0.7573], ["O", 0.8784, 0.3796, 0.9814], ["Be", 0.0386, 0.7548, 0.8751], ["O", 0.6199, 0.1232, 0.4534], ["Be", 0.7113, 0.5855, 0.786], ["Be", 0.5884, 0.9837, 0.7019], ["O", 0.9366, 0.0263, 0.7405], ["O", 0.4229, 0.5543, 0.5687], ["Si", 0.8867, 0.8826, 0.9313], ["O", 0.2175, 0.5638, 0.7542], ["O", 0.98, 0.1581, 0.6651], ["O", 0.798, 0.2425, 0.7137], ["O", 0.6529, 0.6188, 0.5601], ["Be", 0.6212, 0.1974, 0.9432], ["Be", 0.7525, 0.6997, 0.5346], ["O", 0.9384, 0.6408, 0.8838], ["O", 0.5785, 0.6168, 0.8152], ["O", 0.1049, 0.1316, 0.8893], ["O", 0.7306, 0.1819, 0.8175], ["O", 0.6207, 0.616, 0.451], ["Be", 0.5173, 0.6601, 0.5735], ["Be", 0.1906, 0.6697, 0.6631], ["Be", 0.8852, 0.2632, 0.6614], ["Be", 0.286, 0.9317, 0.8086], ["Be", 0.9629, 0.75, 0.6688], ["Be", 0.8226, 0.1051, 0.7224], ["O", 0.9305, 0.766, 0.9599], ["O", 0.9592, 0.0749, 0.8258], ["O", 0.8108, 0.4317, 0.5426], ["O", 0.5848, 0.8445, 0.7766], ["Be", 0.8892, 0.4843, 0.5789], ["O", 0.2582, 0.0709, 0.9568], ["Be", 0.3619, 0.5066, 0.8999], ["O", 0.3163, 0.3948, 0.8679], ["Be", 0.519, 0.969, 0.7788], ["Be", 0.5694, 0.7572, 0.7365], ["O", 0.3062, 0.8641, 0.8569]]}, "definitions": "The barrier for holes is the channel's valence edge less the insulator's, and that for electrons is the insulator's conduction edge less the channel's. By our own rule, the glass's valence edge passes over one filled level for every 20 anions, which in oxides usually puts it 0.2 to 0.7 eV under the highest, and with nitrogen can put it further. Its conduction edge passes over up to as many empty levels that are spread over fewer than ten atoms.", "run_times": ["r²SCAN and HSE06 on the channel's crystal in our DFT code (8 atoms): 26 s on 16 vCPUs (Intel Xeon).", "melt, quench and vibrations of the glass with PET-MAD, 6 runs (145 atoms): 2,583 to 5,007 s each on 4 vCPUs (AMD EPYC).", "r²SCAN relaxation of the glass in our DFT code, 6 runs (145 atoms): 66 to 202 s each on 16 vCPUs (AMD EPYC).", "levels of the glass in our DFT code, once with HSE06 and twice with dielectric-dependent PBE0, 6 runs (145 atoms): 202 to 421 s each on 16 vCPUs (AMD EPYC, Intel Xeon).", "melt and quench of the insulator on the channel with PET-MAD, 10 runs (264 atoms): 854 to 2,635 s each on 16 vCPUs (AMD EPYC, Intel Xeon).", "r²SCAN relaxation of the stack in our DFT code, 10 runs (264 atoms): 91 to 209 s each on 16 vCPUs (AMD EPYC, Intel Xeon)."]}